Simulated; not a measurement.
{"fragment": "CHCHCHCHCHC", "formula": "C6H5", "face": "Ni(111)", "about": "Part of a network of reactions for the thermal atomic layer deposition of Ni on itself. The slab was cut from the crystal at rev-vdW-DF2's lattice (a = 3.497 Å), and is 6.1 Å thick, with its lowest 50% of atoms held. It's a magnet in rev-vdW-DF2, with up to 0.7 μB on an atom, and the learned potentials that proposed its structures take no spin. In rev-vdW-DF2's tests of this slab with Cl, CO and an adatom, a finer k-mesh than the energies' moved an energy of adsorption by up to 0.01 eV (0.8%), a wider cell (where the site was the same) by 0.007 eV (0.4%), and more held layers by 0.01 eV (0.6%), where the percentages are of those energies' mean size. r²SCAN+rVV10 makes the clean slab a stronger magnet than rev-vdW-DF2 does (0.81 μB an atom against 0.65), and can stand apart on it: counted from CH₄ and H₂, it puts a C atom 0.48 eV higher, against at most 0.13 on the pure metals without spin.", "method": "Plane-wave PAW DFT. rev-vdW-DF2 made the structures and vibrations, from starts that learned potentials proposed, and r²SCAN+rVV10, optB88-vdW and RPBE are single points on those structures. optB88-vdW is close kin to rev-vdW-DF2, so their agreement shows little, and RPBE has no dispersion, so it binds large fragments too weakly. A star marks what is adsorbed. Each fragment is alone in its cell on a clean face, where a film that grows is crowded and rough. Energies are electronic, with no zero-point energy unless they say so. The slab is Ni64, with its lowest 32 atoms held, in a cell of 0.85 nm² by 22.5 Å, with a dipole correction. Its k-mesh is 2×2 shifted for structures and 3×3 shifted for energies, which are extrapolated from a Gaussian smearing of 0.2 eV. Each energy had a search for lower electronic states. rev-vdW-DF2's also tested for a magnet, and the other methods have spin only where it found one. Free molecules and solids were relaxed in rev-vdW-DF2 too, in cells and meshes of their own, and each method has one cutoff for them and the slab. Atoms count as bonded within 1.22 times the sum of their covalent radii plus 0.1 Å, and hollows of different stacking aren't told apart. Wavenumbers are with the slab held still, so by the reduced mass the stretch of a bond to one of its atoms is too low, by up to about half where that atom is much the lighter.", "search": "The learned potential PET-MAD relaxed 112 starts, which were made by docking it at random sites. It then tried 96 changes to the lowest. Another learned potential relaxed 144 more starts. DFT relaxed 5 of the proposed structures.", "known_errors": ["Against 9 binding energies of H, O and small molecules on Ru, Rh and Ir, derived from measurements, the mean absolute error was 0.33 eV (29% of the mean size) in rev-vdW-DF2, 0.49 (43%) in r²SCAN+rVV10, 0.33 (29%) in optB88-vdW and 0.29 (25%) in RPBE. In rev-vdW-DF2, all of them were too strong. RPBE's error is mostly that of NH₃ and two alkanes, which it binds too weakly or not at all. In rev-vdW-DF2, 7 differences between them of over 0.2 eV (0.61 on average) were 25% off, and 100% had the right sign. So rev-vdW-DF2 missed our pass mark (0.2 eV and 25%, with differences under 50% off and 85% right in sign). Trends between faces are barely tested. No measured case had a halogen, a precursor or a large ligand, or was on Mo or a compound.", "A random 75 early fragments were searched again, about three times as hard and from another seed. In rev-vdW-DF2 that found a state over 0.1 eV lower (3% of a mean formation energy) in 6 of them, by at most 0.8 eV. The larger ones among them had had about 50 to 65 starts on PET-MAD, where later ones have 112."], "first_starts_that_became_something_else_on_PET-MAD": {"cyclo[CCHCHCHCHCH]*": 7, "CHCCHCHCHC* + H*": 3, "CHCHCHCHCCH*": 2, "cyclo[CCH(CH)CHCHCH]*": 1, "others": 2}, "formation_energy_eV": {"reaction": "6 CH4(g) → CHCHCHCHCHC* + 9.5 H2(g)", "rev-vdW-DF2": 5.97, "r²SCAN+rVV10": 6.73, "optB88-vdW": 6.12, "RPBE": 8.39, "range": "2.42 eV, 36% of their mean size (0.76 eV without RPBE)", "signs": "agree"}, "in_rev-vdW-DF2": {"bonded": "C to 3 Ni (×2); C to 1 Ni (×4)", "bonds_to_the_slab_Å": {"C1–Ni(s)": [1.83, 1.84, 1.91], "C2–Ni(s)": [2.1], "C4–Ni(s)": [2.11], "C6–Ni(s)": [2.06], "C8–Ni(s)": [2.07], "C10–Ni(s)": [1.89, 2.01, 2.02]}, "own_bonds_Å": {"C1–C2": 1.41, "C2–C4": 1.46, "C4–C6": 1.43, "C6–C8": 1.45, "C8–C10": 1.42}, "bader_charge_e": -0.87, "bader_charges_e": {"C1": -0.42, "C2": -0.07, "C4": -0.09, "C6": -0.09, "C8": -0.07, "C10": -0.37}, "work_function_eV": {"clean": 5.33, "with_it": 4.34}, "d_band_centre_of_the_bonded_atoms_when_clean_eV": -1.46, "moment_of_the_cell_μB": {"clean": 41.45, "with_it": 38.78}, "largest_move_of_a_slab_atom_Å": 0.19, "wavenumbers_cm-1": "140 195 245 287 329 346 389 442 460 492 508 598 692 757 777 805 829 838 933 976 1084 1172 1183 1215 1339 1367 1387 1408 2652 2991 3008 3018 3029", "poses_and_their_eV_above_it_on_the_structures_mesh": [["C to 3 Ni (×2); C to 1 Ni (×4)", 0.0], ["C to 3 Ni (×2); C to 1 Ni (×3); C to 2 Ni", 0.16], ["C to 3 Ni; C to 1 Ni (×4); C to 2 Ni", 0.28], ["C to 3 Ni (×2); C to 1 Ni (×3)", 0.29], ["C to 3 Ni (×2); C to 1 Ni (×3); C to 2 Ni; H to 1 Ni", 0.29]], "structure_Å": "C1 0.00 0.00 1.23; C2 -1.11 -0.25 2.05; H3 -1.15 -1.15 2.68; C4 -2.26 0.66 2.13; H5 -3.16 0.19 2.55; C6 -2.30 2.09 2.11; H7 -3.23 2.50 2.53; C8 -1.19 3.03 2.08; H9 -1.27 3.87 2.78; C10 0.04 2.80 1.41; H11 0.93 3.28 1.90; Ni(s) 1.27 -0.74 0.13; Ni(s) 0.11 1.44 0.09; Ni(s) -1.27 -0.75 0.02; Ni(s) -2.54 1.41 0.18; Ni(s) -1.25 3.61 0.10; Ni(s) 1.28 3.61 0.04"}, "run_times": ["a search for a fragment's poses with the learned potential PET-MAD (75 atoms): 688 s on 16 vCPUs (Intel Xeon).", "relaxations with a learned potential, and not DFT (75 atoms): 13 s on one shared H100.", "rev-vdW-DF2 relaxation of a slab, 6 runs (64 to 75 atoms): 78 to 436 s each on 16 vCPUs (AMD EPYC, Intel Xeon).", "rev-vdW-DF2 single point on a slab, with a search for lower electronic states, 3 runs (64 to 75 atoms): 143 to 168 s each on 16 vCPUs (AMD EPYC, Intel Xeon).", "r²SCAN+rVV10 single point on a slab, with a search for lower electronic states, 2 runs (64 to 75 atoms): 537 to 550 s each on 16 vCPUs (AMD EPYC, Intel Xeon).", "optB88-vdW single point on a slab, with a search for lower electronic states, 2 runs (64 to 75 atoms): 158 to 290 s each on 16 vCPUs (AMD EPYC, Intel Xeon).", "RPBE single point on a slab, with a search for lower electronic states, 2 runs (64 to 75 atoms): 316 to 446 s each on 16 vCPUs (Intel Xeon).", "rev-vdW-DF2 force constants of an adsorbate by finite differences in the DFT code, 2 runs (75 atoms): 933 to 1,168 s each on 16 vCPUs (AMD EPYC, Intel Xeon)."]}